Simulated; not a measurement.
{"material": "amorphous As₂₀Sb₁₁Te₆₉", "nominal_atomic_percent": {"As": 20.0, "Sb": 11.0, "Te": 69.0}, "how_its_cells_were_made": "A learned potential (a NEP) cooled 6 melts of about 100 atoms (starting temperature 1200 K) at 0.7 K/ps, under 0.3 GPa, and another, PET-MAD, annealed them. VASP, in r²SCAN+rVV10 without spin, then relaxed each glass's atoms and volume at 0 K. The melts were cooled under a load, which was chosen to bring six trial glasses near their measured densities. So fast a quench leaves more disorder than a real glass has, and the composition may really crystallise or unmix.", "cell": "Number 3 of 6. One cell's values scatter about the glass's.", "atoms_in_the_cell": {"As": 19, "Sb": 11, "Te": 67}, "structure": {"method": "A learned potential's quench, last relaxed in r²SCAN+rVV10 by our DFT code.", "cubic_cell_side_angstrom": 14.965, "positions_angstrom": {"As": [[10.13, 14.39, 4.58], [6.58, 4.62, 7.44], [14.66, 1.18, 12.94], [10.91, 14.55, 0.29], [9.07, 5.59, 13.95], [2.77, 9.98, 1.0], [9.4, 9.17, 6.46], [9.74, 7.46, 4.68], [1.54, 4.85, 4.05], [8.16, 14.09, 3.12], [9.84, 7.23, 0.75], [8.5, 0.08, 14.63], [9.98, 7.83, 8.48], [4.85, 10.78, 2.21], [6.88, 6.86, 8.59], [11.15, 14.78, 8.37], [3.48, 11.7, 6.95], [0.0, 11.52, 8.72], [11.1, 12.09, 4.43]], "Sb": [[3.08, 3.51, 10.77], [6.07, 12.18, 9.37], [13.22, 6.47, 3.53], [11.89, 8.64, 12.52], [2.02, 3.6, 14.79], [6.81, 9.24, 14.46], [0.33, 1.0, 8.74], [0.22, 10.15, 5.03], [9.74, 3.44, 5.18], [14.19, 5.65, 12.71], [3.11, 10.52, 11.94]], "Te": [[8.73, 12.39, 8.51], [13.72, 3.48, 14.49], [10.09, 9.57, 14.44], [2.35, 11.92, 14.22], [14.29, 14.49, 0.07], [3.25, 1.02, 9.03], [4.43, 14.95, 1.48], [4.89, 3.76, 0.28], [12.53, 8.27, 8.77], [9.35, 11.25, 2.64], [1.15, 12.99, 6.82], [13.16, 12.9, 2.96], [4.45, 7.34, 9.49], [7.55, 7.85, 1.91], [6.73, 4.09, 11.24], [3.43, 12.92, 3.0], [11.71, 8.83, 3.37], [1.4, 9.29, 8.54], [3.18, 2.04, 6.36], [0.18, 3.28, 10.53], [0.08, 7.33, 5.46], [8.95, 3.72, 8.28], [3.08, 9.82, 5.16], [2.15, 5.67, 12.77], [4.73, 13.6, 5.53], [10.82, 6.04, 12.05], [7.28, 12.0, 4.44], [1.73, 1.29, 2.23], [9.39, 9.79, 10.23], [10.38, 1.71, 13.87], [11.45, 5.76, 5.79], [4.07, 7.0, 2.33], [2.33, 1.3, 13.03], [13.56, 2.43, 5.54], [12.96, 13.86, 6.72], [10.12, 4.25, 2.39], [7.35, 14.69, 7.41], [3.33, 5.09, 8.35], [14.48, 3.07, 2.94], [2.67, 12.87, 10.47], [13.83, 7.83, 14.51], [14.06, 12.08, 13.66], [6.22, 11.9, 0.28], [11.92, 14.79, 10.9], [8.43, 13.18, 12.69], [11.47, 0.73, 2.74], [14.7, 10.57, 2.29], [7.74, 1.43, 9.62], [11.49, 12.39, 12.51], [12.6, 11.07, 7.51], [7.91, 2.68, 1.77], [6.11, 14.19, 11.41], [0.76, 9.04, 11.22], [14.01, 5.38, 9.0], [14.93, 14.02, 10.88], [6.87, 6.41, 12.77], [7.51, 5.17, 5.04], [12.18, 2.21, 8.71], [4.0, 5.98, 4.95], [1.38, 6.24, 1.72], [0.77, 3.72, 6.87], [3.53, 3.23, 3.51], [6.8, 8.73, 6.72], [7.24, 1.5, 4.19], [5.87, 2.21, 13.23], [4.05, 8.32, 14.39], [6.66, 9.84, 10.95]]}}, "density": {"method": "The volume that VASP's r²SCAN+rVV10 gave after the learned potential's quench.", "known_error": "It was about 4% under the measured density in 32 chalcogenide glasses and films.", "g_per_cm3": 5.61}, "thermal_conductivity": {"method": "Calculated by the harmonic theory of Allen and Feldman, in r²SCAN+rVV10 without spin, by our plane-wave PAW DFT code. That relaxed the cell's atoms again at its volume, to 0.003 eV/Å, and found its force constants by perturbation theory, at 300 eV and Γ. They were interpolated to 4×4×4 wavevectors, with the long-ranged forces of the Born charges. A mode's diffusivity sums its couplings to the others by the heat flux, and we gave that sum's delta function a Gaussian's standard deviation of 0.28 meV, which is four spacings of the lower half of the modes. The modes have Bose–Einstein statistics, and the structure is frozen at every temperature. Anharmonicity, the long free paths of sound waves, any electrons' heat and a film's interfaces are left out.", "known_error": "It usually reads low, and it failed its check on changes. For about 35 chalcogenide glasses and films at room temperature, it gave a median of about 0.75 of the measured value, and 0.6 to 1.15 for eight in ten. Most bulk selenides read about 0.7, as did Ge₂Sb₂Te₅, the best-measured film, while one laboratory's films and two Te-rich glasses mostly read high. It followed the changes among bulk Ge–Ga–Se glasses, but among like tellurides it did worse than assuming none. Other temperatures are unchecked, and many such glasses soften or crystallise below 600 K.", "cautions": ["Some of these results are doubtful; see the notes after them."], "at_300_k_w_per_m_k": 0.141, "along_x_y_and_z_at_300_k_w_per_m_k": [0.138, 0.145, 0.138], "by_temperature_w_per_m_k": {"100 K": 0.133, "150 K": 0.138, "200 K": 0.139, "250 K": 0.14, "300 K": 0.141, "400 K": 0.141, "500 K": 0.141, "600 K": 0.141}, "notes_on_the_results": {"cautions": ["In this cell, some interpolated modes away from Γ are imaginary, and are left out."]}}, "dielectric_response": {"method": "Perturbation theory in r²SCAN+rVV10 by our DFT code, on one shifted k-point, with the ions' part from the harmonic modes at Γ. One soft mode can dominate that part in a cell.", "known_error": "These weren't checked against measurements, and defect levels in a quenched cell's gap can inflate them. In 99 chalcogenide cells the electronic constant was a median 6% above that of a method in VASP, and the static one 9%. In this cell, the program warned that the k-points may be too few for this response.", "electronic_dielectric_constant": 20.8, "static_dielectric_constant": 39.9, "mean_born_charges_e": {"As": 1.4, "Sb": 3.19, "Te": -0.92}}, "run_times": ["r²SCAN+rVV10 relaxation, perturbation theory with a field and Allen–Feldman sums in our DFT code (97 atoms): 1,307 s on 16 vCPUs (AMD EPYC)."]}